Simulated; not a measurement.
{"formula": "SrNi3(CO3)4", "space_group": "R32", "property": "dielectric response", "method": {"name": "r²SCAN+U (U = 2.4 eV on Ni) finite displacements for the vibrations and the Born charges, by forces and Berry phases, and HSE06 perturbation theory for the electronic permittivity, at 0 K, in its magnetic order and averaged over that order's domains", "program": "dft", "known_error": "In our tests of this method on magnetic insulators in which HSE06 gave a value, most of them with a U, the electronic permittivity was typically 5% from the measured one (12 crystals, whose mean errors reached 10%), and the static one typically 7% (15, many measured at room temperature, whose mean errors reached 21%)."}, "notes": ["Perturbation theory here doesn't take r²SCAN with spin, so the electronic permittivity is HSE06's, on the same structure.", "The indices and the reflectance, at normal incidence, hold well below the gap and above the vibrations, and the polarisability is by Clausius and Mossotti's relation. A single permittivity is a mean over directions, and the single index and the reflectance follow from the mean electronic permittivity. The principal indices are listed lowest first, and the birefringence is their spread.", "Tensors have x along a and y in the plane of a and b, and a Born tensor is that of the atom at its site's listed position, with a row for each direction of the field. An element's sites are numbered in the structure's order.", "The listed frequencies are harmonic, at Γ and transverse, with each degenerate set given once. Stability away from Γ wasn't calculated.", "The remaining notes are on the crystal's structure and ground state.", "In our tests on oxides of divalent Mn or Ni, the gap in r²SCAN with a U was mostly too narrow, by up to 1.8 eV.", "r²SCAN+U can choose the wrong magnetic order, or give one to a crystal that really has none."], "caution": "Some of these results are doubtful; see the notes after them.", "values": {"static_permittivity": null, "electronic_permittivity": 3.08, "ionic_permittivity": null, "refractive_index": 1.76, "principal_refractive_indices": [1.618, 1.82, 1.82], "birefringence": 0.202, "reflectance_below_the_gap": 0.075, "electronic_polarisability_Å3_per_formula_unit": 20.1, "static_permittivity_tensor": null, "electronic_permittivity_tensor": [[3.31, 0, 0], [0, 3.31, 0], [0, 0, 2.62]], "born_charges_e": [{"site": "Sr", "mean": 2.5, "tensor": [[2.5, 0, 0], [0, 2.5, 0], [0, 0, 2.51]]}, {"site": "Ni", "mean": 2.33, "tensor": [[2.44, 0, 0], [0, 2.34, -0.07], [0, -0.01, 2.21]]}, {"site": "C1", "mean": 2.47, "tensor": [[3.58, 0, 0], [0, 3.58, 0], [0, 0, 0.26]]}, {"site": "C2", "mean": 2.38, "tensor": [[3.37, 0, 0], [0, 3.31, 0.31], [0, 0.46, 0.47]]}, {"site": "O1", "mean": -1.62, "tensor": [[-2.8, 0, 0], [0, -1.17, -0.19], [0, -0.16, -0.9]]}, {"site": "O2", "mean": -1.62, "tensor": [[-2.91, 0, 0], [0, -1.07, -0.29], [0, -0.16, -0.87]]}, {"site": "O3", "mean": -1.57, "tensor": [[-2.63, 0.02, -0.24], [-0.1, -1.15, -0.22], [-0.35, -0.17, -0.92]]}], "infrared_active_frequencies_cm-1": [27, 85, 141, 155, 161, 164, 183, 201, 212, 215, 231, 271, 303, 312, 326, 338, 350, 362, 373, 694, 712, 730, 744, 836, 853, 864, 1109, 1390, 1405, 1504, 1525], "permittivity_that_each_adds": null, "other_optical_frequencies_cm-1": [147, 251, 400, 714, 1091, 1121, 1416], "highest_polar_longitudinal_frequency_cm-1": 1619}, "structure": {"cell": {"a": 9.537, "c": 7.835}, "sites": [["Sr", "3a", 0, 0, 0], ["Ni", "9d", 0.5462, 0, 0], ["C", "3b", 0, 0, 0.5], ["C", "9e", 0.4515, 0, 0.5], ["O", "9e", 0.588, 0, 0.5], ["O", "9e", 0.8648, 0, 0.5], ["O", "18f", 0.0123, 0.2118, 0.1899]], "relaxed_in": "r²SCAN+U (U = 2.4 eV on Ni)", "starting_structure": "a calculated one from the Alexandria database"}, "ground_state": {"method": "r²SCAN+U", "program": "dft", "energy_above_hull_meV_per_atom": 37, "magnetic_order": "ferrimagnetic", "kind_of_order_is_decided_in_this_method": false}, "notes_on_the_results": {"notes": ["The static permittivity is too unsure to count as a result. It rests on a polar vibration so soft, at 27 cm⁻¹, that a small error in the forces would change it by more than a fifth. As calculated, the static permittivity would be 7.92 in the plane of a and b and 25.3 along c, with a mean of 13.7. The polar vibrations' mean frequency, weighted by what each adds and taken over inverse squares, is only roughly 34 cm⁻¹.", "The lowest optical vibration's kinetic energy is 47% O, 40% Sr and 11% Ni, and the highest one's 73% C and 27% O.", "For comparison, the crystal was relaxed again and calculated wholly in PBEsol, with a U of 6.2 eV on Ni. Its volume there is 0.3% smaller. Its gap on the k-mesh is then 3.35 eV. That gives a mean electronic permittivity of 3.38 and no firm static one, with the lowest vibration at 33 cm⁻¹. That relaxation, and any run in PBEsol with phonons or Berry phases, count in this record's times, but not in its values.", "The remaining notes are on the crystal's structure and ground state.", "The magnetic order is undecided, since the lowest states are too close to rank with confidence.", "The gap depends on the order: in r²SCAN+U and on the same k-points, another state, with opposed spins and no net moment, has a gap that is 0.06 eV wider."]}, "run_times": {"this_property": ["r²SCAN+U finite-difference Γ-point phonons with their ground state (20 atoms, 54 k-points, spin-polarised): 6.2 min on 16 vCPUs (AMD EPYC).", "r²SCAN+U single point with Berry-phase polarisation (20 atoms, 4×4×4 k-mesh, spin-polarised): 49 s on 4 vCPUs (Intel Xeon).", "r²SCAN+U single point with Berry-phase polarisation, 60 runs (20 atoms, 4×4×4 k-mesh, spin-polarised): 14 to 36 s each on 16 vCPUs (Intel Xeon), summing to 23 min.", "HSE06 single point (20 atoms, 3×3×3 k-mesh, spin-polarised): 64 s on 16 vCPUs (Intel Xeon).", "HSE06 DFPT permittivity and Born charges with their ground state (20 atoms, 3×3×3 k-mesh, further k-points of its own for the field's response, spin-polarised): 5.7 min on 32 vCPUs (Intel Xeon).", "PBEsol+U single point (20 atoms, 54 k-points, spin-polarised): 29 s on 4 vCPUs (Intel Xeon).", "PBEsol+U single point (20 atoms, 200 k-points, spin-polarised): 20 s on 16 vCPUs (AMD EPYC).", "PBEsol+U relaxation (20 atoms, 54 k-points, spin-polarised, 6 steps): 18 s on 16 vCPUs (AMD EPYC).", "PBEsol+U single point with band energies, 3 runs (20 atoms, 200 k-points, spin-polarised): from 21 s (bands at 11 k-points) to 28 s (bands at 43 k-points) on 16 vCPUs (AMD EPYC), summing to 73 s.", "PBEsol+U DFPT Γ-point phonons, permittivity and Born charges with their ground state (20 atoms, 48 k-points, further k-points of its own for the field's response, spin-polarised): 3.2 min on 16 vCPUs (Intel Xeon).", "Together these used 13 vCPU-hours."]}}